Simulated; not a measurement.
{"material": "amorphous SiO₂/largely crystalline HfO₂ with an oxide layer of 50% Dy and 50% Ra, at 3.6×10¹⁴ cations/cm²", "family": "thinner and thicker dipole layers between amorphous silica and largely crystalline hafnia", "design": {"dopant": "Ra", "codopant": "Dy", "share": 50, "cations": 4}, "added_cations_1e14_per_cm2": {"Dy": 1.81, "Ra": 1.81}, "method": "Learned potentials made this structure. NEP89 quenched the two films, and PET-MAD relaxed them, and then, with every mass set to 25 u, melted the middle of the stack at 5000 K, held it at 3200 K for 4.5 ps, cooled it to 1400 K in 9 ps and then to 100 K, and relaxed it. r²SCAN in our DFT code at 500 eV (PAW, Γ point, dipole correction) then relaxed it for up to 12 steps, towards 0.12 eV/Å. Atoms tagged 0 stayed where the potentials put them, and those tagged 2 moved as one body. The undoped stacks' and crystalline oxides' values were calculated beforehand in our DFT code, with the same PAW files. A threshold shift is the vacuum step of a blank, which is the same stack with a layer of HfO₂, less this stack's. The learned potential is poor for open 4f shells, so it melted Y in place of Dy, and only the DFT relaxation tells the two apart. There Dy is trivalent, with its 4f electrons held in the core, so their levels are left out of the gap. The blank's layer has as many cations as this one. What HSE06 adds to the blank is taken from a blank with eight. No cell was tested for whether bonds still join the silica to the hafnia.", "check_against_measurements": "At this dose the method failed its check. With La, Al and Y, mean shifts from the blank were 0.165 V off, where predicting no shift gives 0.166, though the three came out in the measured order. From the stack with no layer, which wasn't the check's zero, they were 0.05 V off. The measured values were interpolated or scaled from other doses, and the other elements and quantities are unchecked at this one. Measured with Dy alone, in other stacks: about −0.25 V from a 1 nm cap, of which an unknown share reached the interface (Van Elshocht et al., Journal of Vacuum Science and Technology B 27, 209, 2009). No measured shift was compared for Ra.", "limits": "There is no silicon channel, gate metal or fixed charge, and the layer was put at the interface by hand. The potentials have no explicit long-range electrostatics. PET-MAD's energies favour large dipoles more than r²SCAN's do, so it probably exaggerates differences between layers. The slab's free faces can set its gap. The melt's height is fixed by an assumed volume for each oxide, which the added thickness mostly repeats.", "note": "This is one small glass. Its step scatters from glass to glass by 0.6 to 1.2 V, depending on the layer, so only the mean of many is a prediction. A state's shares are as our DFT code divides it among the atoms, and another division would give other shares.", "caution": "Some of these results are doubtful; see the notes after them.", "zero_of_the_shifts": "The blank only adds HfO₂ to HfO₂, which should shift nothing, yet its vacuum step lies 0.21 ± 0.05 V from that of the stack with no layer, for an unknown cause. So the zero of these shifts is unsure by about that much, and those from the blank were mostly more negative than the measured ones.", "threshold_shift_of_all_cells_V": {"mean": -0.518, "standard_error": 0.079, "cells": 128, "mean_from_the_stack_with_no_layer": -0.305}, "r2SCAN": {"vacuum_step_hafnia_less_silica_eV": -0.936, "slab_gap_eV": 3.985, "highest_filled_state_shares": {"Si": 0.0, "O": 0.95, "Hf": 0.05, "Dy": 0.0, "Ra": 0.0}, "lowest_empty_state_shares": {"Si": 0.02, "O": 0.47, "Hf": 0.48, "Dy": 0.01, "Ra": 0.03}, "threshold_shift_V": -0.927, "largest_force_left_eV_per_angstrom": 0.083, "dopants": {"Dy": {"effective_coordination_number": 4.58, "oxygen_bond_angstrom": 2.243, "share_of_its_oxygens_on_Si": 0.5, "share_of_its_oxygens_on_Hf": 0.5}, "Ra": {"effective_coordination_number": 8.01, "oxygen_bond_angstrom": 2.879, "share_of_its_oxygens_on_Si": 0.0, "share_of_its_oxygens_on_Hf": 1.0}}, "Si_O_Si_bridges": 43, "oxygens_on_one_Si": 10, "O_O_bonds": 0}, "structure_from_the_learned_potentials": {"cell_angstrom": [10.5, 10.5, 28.0], "elements": "Si O Si O O O O O O Si O O O O Si Si O Si O Si O O O O Si O Si Si O O Si O O Si Si Si O O O Si O Si O O O Si Si Si Si O O O O O O O O O O O Si Si O O Si O O Si O O O O Hf O O O O O O O O O O O Hf Hf Hf O Hf O O O O O Hf Hf O O Hf O Hf O O O Hf O O O O Hf Hf O O Hf O O O O Hf Hf O O Hf Hf O O Hf O O Hf O O O Hf Hf O O O Hf O Hf O Hf O O Dy Ra O O O Dy O Ra", "tags": "111010101100101011100001100001100000100110101101111001101110001000011100111121222112111212221112212122221211222122212111211211122111122112212222111111111", "positions_angstrom": [[3.853, 9.704, 11.531], [9.681, 3.396, 12.033], [2.408, 7.528, 13.016], [9.895, 1.526, 6.138], [3.132, 8.985, 12.774], [2.95, 8.216, 5.416], [3.629, 6.606, 13.592], [3.954, 6.67, 8.84], [7.557, 7.874, 11.522], [0.173, 3.174, 13.286], [7.539, 0.433, 5.369], [5.524, 9.154, 5.341], [1.703, 7.112, 11.626], [8.316, 4.594, 7.781], [6.664, 8.98, 10.72], [4.426, 3.384, 8.664], [1.999, 2.672, 10.335], [7.236, 4.515, 8.979], [0.626, 0.777, 10.56], [0.412, 2.685, 6.681], [1.203, 8.597, 7.327], [1.874, 0.763, 8.305], [1.94, 2.366, 6.264], [7.39, 5.976, 9.702], [8.082, 6.365, 11.115], [10.326, 4.081, 6.116], [7.068, 9.426, 5.811], [8.041, 10.284, 8.41], [0.317, 2.795, 8.31], [5.849, 8.176, 9.613], [1.795, 1.517, 11.468], [9.375, 7.399, 7.361], [2.1, 6.208, 6.91], [9.219, 7.242, 5.744], [4.06, 9.236, 6.07], [2.875, 1.327, 7.115], [3.199, 2.207, 15.249], [3.12, 4.274, 8.335], [8.546, 5.795, 5.418], [7.503, 8.338, 15.886], [5.506, 9.796, 11.604], [1.636, 7.568, 6.137], [9.715, 6.276, 11.081], [5.764, 4.244, 8.31], [7.285, 2.532, 12.681], [8.083, 3.61, 11.767], [8.265, 1.59, 6.246], [4.363, 8.199, 9.034], [0.609, 6.841, 10.466], [4.695, 2.926, 10.188], [7.608, 10.078, 9.965], [0.289, 7.352, 5.211], [3.415, 0.221, 6.071], [7.71, 3.457, 10.17], [3.458, 9.018, 10.127], [9.588, 9.929, 8.075], [6.617, 7.308, 14.886], [3.254, 0.744, 11.667], [9.89, 2.556, 14.569], [7.849, 1.303, 7.825], [10.303, 8.498, 8.124], [2.657, 5.803, 8.384], [1.391, 5.907, 9.406], [7.112, 9.356, 7.443], [8.732, 4.411, 6.237], [4.313, 8.902, 7.621], [8.168, 8.371, 5.209], [1.084, 1.776, 9.284], [1.317, 2.038, 12.899], [0.113, 8.166, 9.67], [4.19, 2.051, 7.761], [7.878, 3.098, 5.745], [9.831, 3.077, 16.547], [4.383, 3.877, 13.318], [3.334, 3.381, 18.104], [0.802, 2.991, 18.055], [0.716, 4.297, 22.79], [8.631, 7.217, 16.378], [4.218, 4.297, 22.79], [0.718, 9.546, 22.79], [9.47, 1.888, 20.78], [9.791, 8.656, 18.264], [0.715, 5.711, 19.137], [7.718, 9.545, 22.789], [5.781, 10.149, 18.416], [0.387, 6.027, 15.047], [5.82, 6.903, 18.626], [4.219, 9.546, 22.79], [1.916, 4.759, 17.739], [5.969, 9.863, 20.97], [5.966, 1.89, 20.781], [9.469, 9.862, 20.969], [4.706, 8.554, 18.816], [4.055, 8.77, 15.708], [2.966, 3.992, 14.573], [2.467, 8.395, 22.361], [4.215, 7.105, 22.728], [9.141, 5.467, 14.416], [9.469, 3.146, 22.363], [5.67, 0.783, 16.738], [4.218, 5.73, 21.26], [7.72, 4.296, 22.791], [7.72, 7.104, 22.73], [4.22, 1.856, 22.737], [9.555, 6.656, 18.349], [2.468, 4.615, 20.972], [3.289, 5.456, 16.03], [4.253, 0.77, 19.16], [9.469, 4.61, 20.968], [5.968, 3.145, 22.364], [9.469, 8.395, 22.361], [0.812, 0.415, 19.151], [0.718, 7.104, 22.734], [4.22, 0.484, 21.264], [2.462, 7.141, 20.776], [4.306, 5.756, 19.096], [0.719, 1.855, 22.736], [1.15, 4.49, 13.562], [7.705, 5.375, 15.751], [9.459, 0.039, 18.543], [2.47, 1.893, 20.782], [2.682, 0.384, 17.079], [4.095, 0.43, 15.538], [2.468, 3.147, 22.365], [7.585, 3.337, 15.875], [1.027, 4.236, 15.971], [2.399, 1.673, 18.552], [5.97, 4.613, 20.972], [5.969, 7.139, 20.778], [4.612, 6.961, 15.31], [7.559, 0.3, 19.131], [9.202, 1.245, 17.015], [7.676, 6.114, 19.084], [7.72, 0.48, 21.263], [0.718, 5.732, 21.26], [5.376, 0.913, 14.048], [0.764, 6.624, 16.908], [7.718, 1.854, 22.732], [0.72, 0.483, 21.264], [7.89, 9.72, 15.221], [7.72, 5.73, 21.261], [9.472, 7.138, 20.778], [5.968, 8.396, 22.36], [2.469, 9.867, 20.973], [5.888, 5.852, 16.787], [7.383, 1.318, 14.82], [2.201, 8.51, 18.276], [6.694, 8.566, 17.318], [7.648, 5.161, 12.137], [1.248, 7.545, 14.134], [5.126, 2.3, 12.155], [9.086, 4.868, 17.218], [5.89, 3.313, 18.341]]}, "structure_after_r2SCAN": {"cell_angstrom": [10.5, 10.5, 28.0], "elements": "Si O Si O O O O O O Si O O O O Si Si O Si O Si O O O O Si O Si Si O O Si O O Si Si Si O O O Si O Si O O O Si Si Si Si O O O O O O O O O O O Si Si O O Si O O Si O O O O Hf O O O O O O O O O O O Hf Hf Hf O Hf O O O O O Hf Hf O O Hf O Hf O O O Hf O O O O Hf Hf O O Hf O O O O Hf Hf O O Hf Hf O O Hf O O Hf O O O Hf Hf O O O Hf O Hf O Hf O O Dy Ra O O O Dy O Ra", "tags": "111010101100101011100001100001100000100110101101111001101110001000011100111121222112111212221112212122221211222122212111211211122111122112212222111111111", "positions_angstrom": [[3.822, 9.757, 11.511], [9.575, 3.374, 11.995], [2.298, 7.61, 12.969], [9.895, 1.526, 6.138], [3.044, 9.044, 12.72], [2.95, 8.216, 5.416], [3.489, 6.691, 13.587], [3.954, 6.67, 8.84], [7.541, 7.884, 11.518], [0.051, 3.207, 13.268], [7.539, 0.433, 5.369], [5.524, 9.154, 5.341], [1.687, 7.118, 11.567], [8.316, 4.594, 7.781], [6.643, 8.997, 10.732], [4.426, 3.384, 8.664], [1.952, 2.685, 10.357], [7.227, 4.529, 8.971], [0.592, 0.774, 10.54], [0.412, 2.685, 6.681], [1.203, 8.597, 7.327], [1.874, 0.763, 8.305], [1.94, 2.366, 6.264], [7.379, 5.995, 9.679], [8.057, 6.376, 11.101], [10.326, 4.081, 6.116], [7.068, 9.426, 5.811], [8.041, 10.284, 8.41], [0.317, 2.795, 8.31], [5.833, 8.188, 9.624], [1.719, 1.528, 11.485], [9.375, 7.399, 7.361], [2.1, 6.208, 6.91], [9.219, 7.242, 5.744], [4.06, 9.236, 6.07], [2.875, 1.327, 7.115], [2.971, 2.393, 15.201], [3.12, 4.274, 8.335], [8.546, 5.795, 5.418], [7.232, 8.539, 15.907], [5.473, 9.799, 11.614], [1.636, 7.568, 6.137], [9.69, 6.263, 11.066], [5.764, 4.244, 8.31], [7.138, 2.598, 12.685], [7.982, 3.622, 11.756], [8.265, 1.59, 6.246], [4.353, 8.206, 9.038], [0.578, 6.825, 10.438], [4.661, 2.951, 10.19], [7.596, 10.078, 9.96], [0.289, 7.352, 5.211], [3.415, 0.221, 6.071], [7.654, 3.462, 10.156], [3.448, 9.062, 10.102], [9.588, 9.929, 8.075], [6.367, 7.521, 14.885], [3.201, 0.789, 11.664], [9.721, 2.689, 14.553], [7.849, 1.303, 7.825], [10.303, 8.498, 8.124], [2.657, 5.803, 8.384], [1.368, 5.899, 9.378], [7.112, 9.356, 7.443], [8.732, 4.411, 6.237], [4.313, 8.902, 7.621], [8.168, 8.371, 5.209], [1.08, 1.776, 9.285], [1.187, 2.05, 12.898], [0.087, 8.163, 9.667], [4.19, 2.051, 7.761], [7.878, 3.098, 5.745], [9.582, 3.285, 16.519], [4.263, 4.052, 13.37], [3.049, 3.619, 18.079], [0.515, 3.244, 18.058], [0.427, 4.585, 22.789], [8.322, 7.412, 16.434], [3.929, 4.586, 22.789], [0.428, 9.834, 22.79], [9.18, 2.176, 20.78], [9.518, 8.886, 18.252], [0.446, 5.992, 19.13], [7.429, 9.833, 22.789], [5.5, 10.411, 18.443], [0.207, 6.174, 14.989], [5.534, 7.164, 18.635], [3.93, 9.834, 22.789], [1.634, 4.99, 17.737], [5.68, 10.151, 20.97], [5.677, 2.178, 20.78], [9.18, 10.151, 20.969], [4.437, 8.82, 18.838], [3.792, 8.954, 15.701], [2.791, 4.185, 14.566], [2.178, 8.684, 22.36], [3.926, 7.394, 22.727], [8.923, 5.684, 14.456], [9.18, 3.434, 22.362], [5.418, 1.0, 16.726], [3.929, 6.019, 21.259], [7.431, 4.584, 22.79], [7.431, 7.392, 22.73], [3.93, 2.144, 22.736], [9.27, 6.876, 18.325], [2.179, 4.903, 20.971], [3.023, 5.671, 16.015], [3.985, 1.048, 19.163], [9.18, 4.898, 20.967], [5.679, 3.434, 22.363], [9.18, 8.683, 22.361], [0.523, 0.684, 19.145], [0.429, 7.392, 22.734], [3.93, 0.772, 21.264], [2.173, 7.43, 20.776], [3.995, 6.046, 19.081], [0.43, 2.143, 22.735], [0.989, 4.551, 13.51], [7.454, 5.575, 15.771], [9.189, 0.261, 18.534], [2.181, 2.181, 20.782], [2.458, 0.627, 17.077], [3.848, 0.614, 15.546], [2.179, 3.436, 22.364], [7.372, 3.54, 15.858], [0.796, 4.415, 15.941], [2.136, 1.916, 18.544], [5.68, 4.901, 20.972], [5.68, 7.427, 20.778], [4.375, 7.156, 15.327], [7.291, 0.559, 19.13], [8.959, 1.447, 16.984], [7.39, 6.366, 19.098], [7.43, 0.769, 21.262], [0.429, 6.021, 21.26], [5.162, 1.056, 14.052], [0.481, 6.811, 16.844], [7.429, 2.142, 22.732], [0.431, 0.771, 21.263], [7.679, 9.9, 15.239], [7.431, 6.018, 21.26], [9.182, 7.426, 20.778], [5.679, 8.684, 22.36], [2.18, 10.155, 20.972], [5.634, 6.074, 16.798], [7.148, 1.482, 14.882], [1.906, 8.723, 18.304], [6.395, 8.807, 17.314], [7.588, 5.182, 12.112], [1.089, 7.664, 14.022], [4.973, 2.447, 12.227], [8.819, 5.061, 17.242], [5.637, 3.572, 18.386]]}, "notes_on_the_results": {"known_limit": "Where our DFT code holds a lanthanide's 4f shell in the core, it uses pslibrary's PAW files with an added f projector. That projector was set by agreement with VASP, so a repeat in VASP isn't wholly independent. "}, "run_times": ["melt and quench of 2 cells with the learned potential PET-MAD, 64 runs (153 atoms): 2,595 to 5,361 s each on 4 vCPUs (AMD EPYC, Intel Xeon).", "r²SCAN relaxation in our DFT code, 128 runs (153 atoms): 208 to 2,687 s each on 16 vCPUs (AMD EPYC, Intel Xeon).", "HSE06 single point in our DFT code, 4 runs (153 atoms): 413 to 945 s each on 16 vCPUs (AMD EPYC, Intel Xeon)."]}